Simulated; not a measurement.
{"material": "RhSn₂ on diamond(110)", "family": "contacts to diamond", "design": {"semiconductor": "diamond", "face": "(110)", "contact": "RhSn2", "termination": null}, "name": "RhSn₂ on diamond(110)", "semiconductor": "diamond", "semiconductor_face": "(110)", "contact": "RhSn2", "contact_structure": "relaxed from COD 1523795", "contact_space_group": "I4/mcm", "spin": "none, so any magnetic order is left out", "terminating_element": null, "segregated_element": null, "method": "Periodic cells of alternating semiconductor and contact, each with two interfaces and its own orientation of the contact, which takes the strain. The learned potential PET-MAD chose each cell's endings and arrangement. Our DFT code then relaxed all but the semiconductor's middle in r²SCAN (PAW, 480 eV). A barrier joins r²SCAN's Fermi level to the bulk's HSE06 band edges through the electrostatic potential in that middle, with spin–orbit coupling in the valence edge. It and the interface energy are means of the cell's two interfaces. The interface energy is against the bulk semiconductor and the strained contact, whose strain energy is the learned potential's, at the chemical potentials given, which are in the middle of any range that is left free, and against the pure element for any added atoms. That with no reservoir has each cell at the potentials that favour it least, of those that the two crystals allow. A relaxation has settled once its forces are under 0.12 eV/Å and the next step promises under 0.03 eV, or once they are under 0.35 eV/Å and two steps have gained under 0.03 eV.", "check_against_measurements": {"summary": "This method failed its comparison with measurements on such contacts. Against published hole barriers of 38 contacts on bare or terminated diamond, it was 0.62 eV off (root mean square), and 0.31 eV too high on average. The difference between two contacts or terminations was 0.66 eV off, which ties with the 0.67 eV of predicting none. Compounds and interface energies are unchecked. That comparison came before terminated faces were made to keep their order, and a rerun of most of those cases was no better. The calculated gap is 5.30 eV, against a measured 5.47 (as quoted by Baumann and Nemanich, Journal of Applied Physics 83, 2072, 1998). So these values are this method's, and aren't known to be a real contact's.", "properties": {}}, "notes": ["every interface is clean and at 0 K; the search lets the outer 3 to 4 Å of each crystal mix, which for a reactive metal can take up most or all of the contact, as that may be only 11 Å thick", "the search is short and can miss the lowest arrangement, and the barriers have no image lowering or band bending", "the k-mesh is shifted to leave out the zone's centre, so states at a band's very edge aren't sampled; a negative barrier means that the Fermi level lies in the band, and its size is rough", "VASP supplied the band edges' small steps from the k-mesh to the true extrema, and the spin–orbit shift"], "electron_barrier_eV": 4.07, "hole_barrier_eV": 1.23, "hse06_band_gap_eV": 5.3, "interface_energy_J_per_m2": 4.18, "interface_energy_with_no_reservoir_J_per_m2": 4.23, "values_are": "means over the cells", "cells_without_a_result": 0, "barrier_standard_error_eV": 0.1, "barrier_standard_error_is": "from the 0.14 eV by which such a contact's cells usually scatter", "chemical_potentials_against_the_elements_eV": {"C": 0.0, "Rh": -0.66, "Sn": -0.33}, "cells": [{"contact_face": "(101)", "contact_strains_percent": [1.4, -4.1], "area_angstrom2": 53.8, "formula": "C192Rh12Sn24", "electron_barrier_eV": 4.03, "hole_barrier_eV": 1.26, "interface_energy_J_per_m2": 4.37, "k_mesh": [4, 4, 1], "largest_force_eV_per_angstrom": 0.208, "relaxation_settled": true, "thickest_mixed_layer_angstrom": 0.0, "contact_atoms": 36, "contact_atoms_over_3.6_angstrom_from_the_semiconductors": 26, "structure_from_the_learned_potential": {"lattice_angstrom": [[5.035, 3.561, 0.0], [-5.035, 7.121, 0.0], [-2.241, 0.426, 34.198]], "species": ["Sn", "Sn", "Rh", "Rh", "Sn", "Sn", "Rh", "Sn", "Sn", "Sn", "Sn", "Rh", "Rh", "C", "C", "C", "C", "C", "C", "C", "C", "C", "C", "C", "C", "C", "C", "C", "C", "C", "C", "C", "C", "C", "C", "C", "C", "C", "C", "C", "C", "C", "C", "C", "C", "C", "C", "C", "C", "C", "C", "C", "C", "C", "C", "C", "C", "C", "C", "C", "C", "C", "C", "C", "C", "C", "C", "C", "C", "C", "C", "C", "C", "C", "C", "C", "C", "C", "C", "C", "C", "C", "C", "C", "C", "C", "C", "C", "C", "C", "C", "C", "C", "C", "C", "C", "C", "C", "C", "C", "C", "C", "C", "C", "C", "C", "C", "C", "C", "C", "C", "C", "C", "C", "C", "C", "C", "C", "C", "C", "C", "C", "C", "C", "C", "C", "C", "C", "C", "C", "C", "C", "C", "C", "C", "C", "C", "C", "C", "C", "C", "C", "C", "C", "C", "C", "C", "C", "C", "C", "C", "C", "C", "C", "C", "C", "C", "C", "C", "C", "C", "C", "C", "C", "C", "C", "C", "C", "C", "C", "C", "C", "C", "C", "C", "C", "C", "C", "C", "C", "C", "C", "C", "C", "C", "C", "C", "C", "C", "C", "C", "C", "C", "C", "C", "C", "C", "C", "C", "C", "C", "C", "C", "C", "C", "Sn", "Sn", "Sn", "Sn", "Rh", "Rh", "Rh", "Sn", "Sn", "Sn", "Sn", "Sn", "Sn", "Rh", "Rh", "Sn", "Sn", "Sn", "Sn", "Rh", "Rh", "Sn", "Sn"], "cartesian_positions_angstrom": [[-4.717, 7.094, -14.393], [0.034, 5.443, -14.263], [0.59, 2.844, -14.012], [0.75, 8.006, -13.802], [-2.012, 8.504, -13.616], [-2.042, 2.88, -13.58], [3.197, 3.928, -13.078], [-2.417, 5.616, -12.289], [0.164, 7.618, -11.162], [1.503, 3.944, -11.148], [-0.203, 0.516, -11.095], [-2.541, 7.823, -11.01], [-1.187, 3.716, -10.985], [-1.253, 5.324, -9.477], [0.019, 6.174, -9.47], [-2.538, 6.182, -9.461], [1.208, 8.932, -9.465], [1.307, 5.385, -9.455], [2.593, 6.184, -9.418], [-0.043, 9.768, -9.412], [-1.318, 8.953, -9.41], [2.477, 2.666, -9.408], [-1.212, 1.789, -9.393], [1.267, 1.819, -9.361], [-0.012, 2.642, -9.364], [1.252, 8.001, -8.225], [-0.005, 7.113, -8.217], [-2.503, 3.578, -8.21], [-1.277, 7.992, -8.204], [-2.525, 7.103, -8.193], [-1.255, 4.456, -8.189], [1.274, 4.461, -8.182], [0.009, 3.59, -8.174], [2.513, 3.582, -8.172], [-3.786, 7.979, -8.174], [3.78, 4.428, -8.159], [5.019, 3.553, -8.164], [-0.003, 6.23, -6.936], [1.256, 8.89, -6.934], [2.511, 2.671, -6.918], [-2.522, 6.218, -6.929], [-1.27, 8.895, -6.925], [1.264, 5.354, -6.93], [-1.26, 5.343, -6.928], [2.525, 6.237, -6.929], [-0.005, 9.776, -6.92], [1.259, 1.773, -6.915], [-1.252, 1.788, -6.918], [0.008, 2.677, -6.91], [-0.002, 7.12, -5.671], [2.517, 3.56, -5.659], [1.259, 4.455, -5.664], [-5.036, 7.114, -5.661], [-1.259, 4.454, -5.664], [-1.263, 8.006, -5.667], [-2.516, 3.562, -5.667], [1.258, 8.007, -5.668], [-3.778, 8.007, -5.659], [-2.522, 7.116, -5.666], [3.778, 4.45, -5.662], [0.001, 3.565, -5.657], [-0.002, 9.789, -4.402], [1.259, 5.344, -4.405], [-0.001, 6.232, -4.407], [2.519, 6.232, -4.404], [-1.259, 5.342, -4.403], [-2.518, 6.23, -4.404], [-3.777, 5.341, -4.407], [1.258, 1.778, -4.402], [2.516, 2.67, -4.4], [3.779, 5.34, -4.403], [-1.261, 8.899, -4.404], [0.002, 2.672, -4.4], [-2.518, 7.121, -3.147], [1.259, 8.011, -3.147], [2.518, 3.561, -3.147], [-3.777, 8.011, -3.147], [0.0, 3.561, -3.147], [3.777, 4.451, -3.147], [0.0, 7.121, -3.147], [-1.259, 4.451, -3.147], [0.0, 0.0, -3.147], [-1.259, 8.011, -3.147], [-2.518, 3.561, -3.147], [1.259, 4.451, -3.147], [-1.259, 8.902, -1.888], [-2.518, 6.231, -1.888], [3.777, 5.341, -1.888], [2.518, 2.67, -1.888], [1.259, 5.341, -1.888], [0.0, 2.67, -1.888], [-3.777, 5.341, -1.888], [0.0, 6.231, -1.888], [1.259, 1.78, -1.888], [0.0, 9.792, -1.888], [-1.259, 5.341, -1.888], [2.518, 6.231, -1.888], [0.0, 0.0, -0.629], [-1.259, 8.011, -0.629], [0.0, 3.561, -0.629], [3.777, 4.451, -0.629], [-2.518, 3.561, -0.629], [1.259, 4.451, -0.629], [-2.518, 7.121, -0.629], [1.259, 8.011, -0.629], [2.518, 3.561, -0.629], [1.259, 0.89, -0.629], [0.0, 7.121, -0.629], [-1.259, 4.451, -0.629], [1.259, 1.78, 0.629], [0.0, 9.792, 0.629], [1.259, 5.341, 0.629], [0.0, 2.67, 0.629], [-1.259, 5.341, 0.629], [2.518, 6.231, 0.629], [-1.259, 8.902, 0.629], [-2.518, 6.231, 0.629], [-1.259, 1.78, 0.629], [2.518, 2.67, 0.629], [-3.777, 5.341, 0.629], [0.0, 6.231, 0.629], [2.518, 3.561, 1.888], [1.259, 0.89, 1.888], [-2.518, 3.561, 1.888], [1.259, 4.451, 1.888], [0.0, 7.121, 1.888], [-1.259, 4.451, 1.888], [0.0, 0.0, 1.888], [-1.259, 8.011, 1.888], [0.0, 3.561, 1.888], [3.777, 4.451, 1.888], [-2.518, 7.121, 1.888], [1.259, 8.011, 1.888], [-1.259, 1.78, 3.147], [2.518, 2.67, 3.147], [-1.259, 5.341, 3.147], [2.518, 6.231, 3.147], [-3.777, 5.341, 3.147], [0.0, 6.231, 3.147], [1.259, 1.78, 3.147], [0.0, 9.792, 3.147], [1.259, 5.341, 3.147], [0.0, 2.67, 3.147], [-1.259, 8.902, 3.147], [-2.518, 6.231, 3.147], [-1.255, 4.448, 4.4], [1.26, 4.452, 4.405], [0.002, 7.12, 4.403], [3.777, 4.449, 4.402], [-1.258, 8.009, 4.399], [2.517, 3.56, 4.406], [1.26, 8.01, 4.4], [-3.777, 8.007, 4.403], [-0.0, -0.003, 4.405], [-2.516, 3.561, 4.402], [0.004, 3.56, 4.404], [-2.517, 7.121, 4.406], [-1.257, 5.337, 5.662], [1.263, 5.343, 5.66], [2.519, 6.235, 5.664], [1.257, 1.776, 5.665], [2.513, 2.668, 5.66], [-3.777, 5.339, 5.66], [-1.262, 8.902, 5.658], [-0.001, 9.789, 5.663], [0.001, 6.228, 5.661], [-2.516, 6.228, 5.664], [3.774, 5.34, 5.664], [-0.001, 2.667, 5.667], [-2.517, 3.566, 6.923], [1.261, 4.45, 6.917], [2.512, 3.556, 6.918], [-2.515, 7.121, 6.926], [0.002, 0.003, 6.92], [-0.003, 7.119, 6.917], [0.001, 3.559, 6.928], [-1.256, 8.011, 6.917], [-1.26, 4.445, 6.919], [1.257, 0.883, 6.924], [1.255, 8.012, 6.923], [3.775, 4.445, 6.921], [1.265, 5.36, 8.176], [2.515, 2.639, 8.174], [-1.249, 8.925, 8.177], [2.516, 6.231, 8.172], [0.006, 9.801, 8.182], [-1.263, 5.327, 8.183], [-0.007, 6.195, 8.172], [1.263, 1.774, 8.188], [-2.514, 6.223, 8.192], [-3.782, 5.345, 8.194], [3.772, 5.339, 8.195], [0.008, 2.662, 8.204], [2.494, 3.55, 9.372], [1.28, 4.435, 9.382], [-1.231, 8.001, 9.371], [-0.024, 7.118, 9.364], [-2.524, 3.579, 9.421], [3.747, 4.375, 9.436], [-2.49, 7.182, 9.441], [1.233, 7.939, 9.428], [-3.769, 7.986, 9.449], [0.024, 3.613, 9.453], [-1.265, 4.413, 9.448], [0.003, 0.025, 9.458], [-1.477, 5.968, 11.02], [2.654, 5.574, 10.985], [0.18, 9.116, 11.028], [1.153, 2.454, 11.095], [-0.773, 2.393, 12.998], [-3.186, 5.634, 13.28], [1.908, 3.53, 13.566], [-0.527, 4.95, 13.522], [4.552, 3.442, 13.504], [1.93, 6.517, 13.876], [-2.516, 8.088, 13.998], [0.15, 2.562, 15.495], [-0.021, 8.034, 15.509], [0.715, 5.248, 15.976], [-4.239, 6.996, 15.899], [3.007, 3.787, 16.282], [-2.0, 5.526, 16.258], [2.313, 6.652, 17.702], [-2.707, 8.449, 17.739], [-0.456, 6.95, 18.046], [-0.363, 1.554, 18.028], [0.186, 4.254, 18.498], [0.335, 9.494, 18.432]]}, "structure_relaxed_in_r2scan": {"lattice_angstrom": [[5.035, 3.561, 0.0], [-5.035, 7.121, 0.0], [-2.159, 0.722, 34.142]], "species": ["Sn", "Sn", "Rh", "Rh", "Sn", "Sn", "Rh", "Sn", "Sn", "Sn", "Sn", "Rh", "Rh", "C", "C", "C", "C", "C", "C", "C", "C", "C", "C", "C", "C", "C", "C", "C", "C", "C", "C", "C", "C", "C", "C", "C", "C", "C", "C", "C", "C", "C", "C", "C", "C", "C", "C", "C", "C", "C", "C", "C", "C", "C", "C", "C", "C", "C", "C", "C", "C", "C", "C", "C", "C", "C", "C", "C", "C", "C", "C", "C", "C", "C", "C", "C", "C", "C", "C", "C", "C", "C", "C", "C", "C", "C", "C", "C", "C", "C", "C", "C", "C", "C", "C", "C", "C", "C", "C", "C", "C", "C", "C", "C", "C", "C", "C", "C", "C", "C", "C", "C", "C", "C", "C", "C", "C", "C", "C", "C", "C", "C", "C", "C", "C", "C", "C", "C", "C", "C", "C", "C", "C", "C", "C", "C", "C", "C", "C", "C", "C", "C", "C", "C", "C", "C", "C", "C", "C", "C", "C", "C", "C", "C", "C", "C", "C", "C", "C", "C", "C", "C", "C", "C", "C", "C", "C", "C", "C", "C", "C", "C", "C", "C", "C", "C", "C", "C", "C", "C", "C", "C", "C", "C", "C", "C", "C", "C", "C", "C", "C", "C", "C", "C", "C", "C", "C", "C", "C", "C", "C", "C", "C", "C", "C", "Sn", "Sn", "Sn", "Sn", "Rh", "Rh", "Rh", "Sn", "Sn", "Sn", "Sn", "Sn", "Sn", "Rh", "Rh", "Sn", "Sn", "Sn", "Sn", "Rh", "Rh", "Sn", "Sn"], "cartesian_positions_angstrom": [[-4.708, 6.92, -14.327], [0.057, 5.307, -14.147], [0.582, 2.698, -13.865], [0.812, 7.845, -13.772], [-1.924, 8.304, -13.588], [-2.033, 2.782, -13.484], [3.16, 3.786, -13.088], [-2.481, 5.573, -12.162], [0.14, 7.591, -11.146], [1.513, 3.912, -11.132], [-0.236, 0.541, -11.098], [-2.601, 7.91, -10.971], [-1.147, 3.65, -10.979], [-1.248, 5.327, -9.492], [0.03, 6.164, -9.48], [-2.54, 6.21, -9.485], [1.207, 8.95, -9.483], [1.326, 5.383, -9.448], [2.596, 6.194, -9.405], [-0.057, 9.766, -9.413], [-1.319, 8.94, -9.397], [2.479, 2.644, -9.376], [-1.213, 1.818, -9.379], [1.268, 1.804, -9.343], [0.001, 2.652, -9.343], [1.256, 8.007, -8.234], [-0.001, 7.107, -8.221], [-2.501, 3.585, -8.213], [-1.275, 7.984, -8.202], [-2.526, 7.103, -8.193], [-1.253, 4.464, -8.193], [1.283, 4.47, -8.178], [0.017, 3.599, -8.169], [2.518, 3.588, -8.164], [-3.788, 7.976, -8.164], [3.782, 4.425, -8.159], [5.018, 3.547, -8.165], [0.003, 6.234, -6.937], [1.255, 8.89, -6.941], [2.517, 2.661, -6.917], [-2.523, 6.218, -6.929], [-1.262, 8.887, -6.923], [1.268, 5.357, -6.923], [-1.257, 5.349, -6.929], [2.523, 6.242, -6.926], [-0.005, 9.774, -6.918], [1.256, 1.776, -6.911], [-1.256, 1.792, -6.92], [0.005, 2.679, -6.91], [0.0, 7.121, -5.673], [2.518, 3.562, -5.662], [1.261, 4.455, -5.662], [-5.037, 7.115, -5.661], [-1.256, 4.455, -5.666], [-1.262, 8.004, -5.663], [-2.515, 3.567, -5.667], [1.258, 8.009, -5.673], [-3.778, 8.006, -5.659], [-2.521, 7.116, -5.666], [3.778, 4.45, -5.662], [0.002, 3.566, -5.658], [-0.001, 9.789, -4.404], [1.26, 5.344, -4.406], [0.0, 6.232, -4.41], [2.519, 6.233, -4.407], [-1.259, 5.343, -4.407], [-2.519, 6.229, -4.407], [-3.777, 5.34, -4.409], [1.259, 1.779, -4.404], [2.517, 2.67, -4.404], [3.776, 5.341, -4.405], [-1.261, 8.901, -4.405], [0.001, 2.67, -4.403], [-2.518, 7.121, -3.147], [1.259, 8.011, -3.147], [2.518, 3.561, -3.147], [-3.777, 8.011, -3.147], [0.0, 3.561, -3.147], [3.777, 4.451, -3.147], [0.0, 7.121, -3.147], [-1.259, 4.451, -3.147], [0.0, 0.0, -3.147], [-1.259, 8.011, -3.147], [-2.518, 3.561, -3.147], [1.259, 4.451, -3.147], [-1.259, 8.902, -1.888], [-2.518, 6.231, -1.888], [3.777, 5.341, -1.888], [2.518, 2.67, -1.888], [1.259, 5.341, -1.888], [0.0, 2.67, -1.888], [-3.777, 5.341, -1.888], [0.0, 6.231, -1.888], [1.259, 1.78, -1.888], [0.0, 9.792, -1.888], [-1.259, 5.341, -1.888], [2.518, 6.231, -1.888], [0.0, 0.0, -0.629], [-1.259, 8.011, -0.629], [0.0, 3.561, -0.629], [3.777, 4.451, -0.629], [-2.518, 3.561, -0.629], [1.259, 4.451, -0.629], [-2.518, 7.121, -0.629], [1.259, 8.011, -0.629], [2.518, 3.561, -0.629], [1.259, 0.89, -0.629], [0.0, 7.121, -0.629], [-1.259, 4.451, -0.629], [1.259, 1.78, 0.629], [0.0, 9.792, 0.629], [1.259, 5.341, 0.629], [0.0, 2.67, 0.629], [-1.259, 5.341, 0.629], [2.518, 6.231, 0.629], [-1.259, 8.902, 0.629], [-2.518, 6.231, 0.629], [-1.259, 1.78, 0.629], [2.518, 2.67, 0.629], [-3.777, 5.341, 0.629], [0.0, 6.231, 0.629], [2.518, 3.561, 1.888], [1.259, 0.89, 1.888], [-2.518, 3.561, 1.888], [1.259, 4.451, 1.888], [0.0, 7.121, 1.888], [-1.259, 4.451, 1.888], [0.0, 0.0, 1.888], [-1.259, 8.011, 1.888], [0.0, 3.561, 1.888], [3.777, 4.451, 1.888], [-2.518, 7.121, 1.888], [1.259, 8.011, 1.888], [-1.259, 1.78, 3.147], [2.518, 2.67, 3.147], [-1.259, 5.341, 3.147], [2.518, 6.231, 3.147], [-3.777, 5.341, 3.147], [0.0, 6.231, 3.147], [1.259, 1.78, 3.147], [0.0, 9.792, 3.147], [1.259, 5.341, 3.147], [0.0, 2.67, 3.147], [-1.259, 8.902, 3.147], [-2.518, 6.231, 3.147], [-1.256, 4.452, 4.408], [1.258, 4.455, 4.408], [0.0, 7.125, 4.402], [3.776, 4.452, 4.408], [-1.26, 8.012, 4.405], [2.516, 3.565, 4.402], [1.26, 8.014, 4.409], [-3.778, 8.014, 4.409], [0.0, 0.002, 4.405], [-2.516, 3.564, 4.405], [0.002, 3.561, 4.406], [-2.52, 7.123, 4.406], [-1.259, 5.348, 5.665], [1.26, 5.35, 5.661], [2.518, 6.237, 5.668], [1.26, 1.789, 5.665], [2.518, 2.676, 5.66], [-3.776, 5.348, 5.666], [-1.26, 8.907, 5.659], [-0.0, 9.794, 5.665], [-0.0, 6.236, 5.661], [-2.517, 6.236, 5.67], [3.777, 5.349, 5.665], [-0.0, 2.676, 5.671], [-2.517, 3.57, 6.927], [1.26, 4.454, 6.915], [2.52, 3.569, 6.915], [-2.52, 7.127, 6.934], [0.005, 0.006, 6.924], [-0.001, 7.123, 6.922], [-0.001, 3.568, 6.932], [-1.256, 8.009, 6.912], [-1.264, 4.45, 6.924], [1.253, 0.892, 6.922], [1.258, 8.015, 6.927], [3.78, 4.454, 6.927], [1.263, 5.365, 8.169], [2.516, 2.638, 8.17], [-1.251, 8.924, 8.172], [2.519, 6.231, 8.189], [0.005, 9.796, 8.184], [-1.265, 5.332, 8.194], [-0.009, 6.206, 8.179], [1.259, 1.78, 8.19], [-2.518, 6.227, 8.199], [-3.78, 5.344, 8.2], [3.778, 5.351, 8.2], [0.004, 2.67, 8.203], [2.508, 3.585, 9.321], [1.285, 4.437, 9.366], [-1.243, 8.006, 9.363], [-0.028, 7.128, 9.382], [-2.525, 3.587, 9.439], [3.749, 4.373, 9.436], [-2.495, 7.2, 9.448], [1.231, 7.939, 9.447], [-3.777, 7.989, 9.442], [0.03, 3.62, 9.442], [-1.263, 4.404, 9.461], [0.004, 0.034, 9.446], [-1.466, 6.0, 10.998], [2.566, 5.501, 11.009], [0.229, 9.137, 11.023], [1.046, 2.447, 11.072], [-0.762, 2.526, 13.034], [-3.152, 5.83, 13.194], [1.914, 3.877, 13.187], [-0.545, 5.066, 13.621], [4.56, 3.573, 13.487], [1.961, 6.731, 13.908], [-2.539, 8.333, 13.91], [0.192, 2.746, 15.539], [-0.029, 8.217, 15.534], [0.797, 5.376, 15.976], [-4.182, 7.175, 15.844], [3.101, 3.982, 16.349], [-1.952, 5.703, 16.313], [2.391, 6.802, 17.706], [-2.614, 8.606, 17.694], [-0.376, 7.106, 18.044], [-0.263, 1.728, 18.084], [0.276, 4.379, 18.46], [0.447, 9.658, 18.448]]}}, {"contact_face": "(101)", "contact_strains_percent": [3.9, -6.5], "area_angstrom2": 53.8, "formula": "C144Rh12Sn22", "electron_barrier_eV": 4.1, "hole_barrier_eV": 1.19, "interface_energy_J_per_m2": 3.99, "rough_electron_barriers_at_the_semiconductors_upper_and_lower_faces_from_the_field_in_its_middle_eV": [4.04, 4.17], "k_mesh": [6, 4, 1], "largest_force_eV_per_angstrom": 0.232, "relaxation_settled": true, "thickest_mixed_layer_angstrom": 0.0, "contact_atoms": 34, "contact_atoms_over_3.6_angstrom_from_the_semiconductors": 23, "structure_from_the_learned_potential": {"lattice_angstrom": [[-5.035, 0.0, 0.0], [-2.518, -10.682, 0.0], [-2.832, -1.302, 28.262]], "species": ["Sn", "Sn", "Rh", "Rh", "Sn", "Sn", "Sn", "Sn", "Rh", "Sn", "Rh", "C", "C", "C", "C", "C", "C", "C", "C", "C", "C", "C", "C", "C", "C", "C", "C", "C", "C", "C", "C", "C", "C", "C", "C", "C", "C", "C", "C", "C", "C", "C", "C", "C", "C", "C", "C", "C", "C", "C", "C", "C", "C", "C", "C", "C", "C", "C", "C", "C", "C", "C", "C", "C", "C", "C", "C", "C", "C", "C", "C", "C", "C", "C", "C", "C", "C", "C", "C", "C", "C", "C", "C", "C", "C", "C", "C", "C", "C", "C", "C", "C", "C", "C", "C", "C", "C", "C", "C", "C", "C", "C", "C", "C", "C", "C", "C", "C", "C", "C", "C", "C", "C", "C", "C", "C", "C", "C", "C", "C", "C", "C", "C", "C", "C", "C", "C", "C", "C", "C", "C", "C", "C", "C", "C", "C", "C", "C", "C", "C", "C", "C", "C", "C", "C", "C", "C", "C", "C", "C", "C", "C", "C", "C", "C", "Sn", "Rh", "Rh", "Sn", "Sn", "Sn", "Sn", "Rh", "Rh", "Sn", "Sn", "Sn", "Sn", "Rh", "Rh", "Sn", "Sn", "Sn", "Sn", "Rh", "Rh", "Sn", "Sn"], "cartesian_positions_angstrom": [[-1.478, -5.456, -11.162], [-2.78, -0.312, -11.089], [-2.697, -3.046, -11.027], [-6.835, -8.719, -10.776], [-4.374, -7.874, -10.561], [-5.206, -2.343, -10.624], [-2.627, -10.54, -8.914], [-2.418, -6.923, -8.751], [-5.121, -9.861, -8.523], [-2.603, -2.958, -8.465], [-4.975, -6.186, -8.438], [-5.048, -0.959, -6.967], [-1.306, -1.733, -6.959], [-3.75, -1.721, -6.95], [-2.518, -8.092, -6.931], [-3.82, -8.866, -6.907], [-2.534, -4.507, -6.916], [-6.257, -8.86, -6.894], [-2.524, -0.832, -6.901], [-5.03, -7.996, -6.878], [-6.271, -5.311, -6.852], [-3.818, -5.319, -6.834], [-5.043, -4.55, -6.797], [-2.521, -10.681, -5.711], [-5.041, -3.498, -5.724], [-3.769, -2.654, -5.696], [-1.279, -2.652, -5.697], [-3.784, -9.798, -5.682], [-6.286, -9.796, -5.671], [-2.525, -7.139, -5.667], [-2.519, -3.563, -5.669], [-5.036, -10.66, -5.656], [-6.303, -6.262, -5.656], [-3.776, -6.261, -5.643], [-5.038, -7.112, -5.642], [-5.037, -0.895, -4.422], [-3.775, -1.783, -4.414], [-1.267, -1.778, -4.413], [-5.035, -4.446, -4.41], [-2.522, -0.887, -4.403], [-2.519, -4.448, -4.4], [-6.296, -5.339, -4.404], [-6.302, -8.903, -4.398], [-5.036, -8.023, -4.398], [-2.523, -8.023, -4.406], [-3.776, -8.909, -4.405], [-3.774, -5.338, -4.397], [0.0, 0.0, -3.147], [-1.259, -2.67, -3.147], [-2.518, -7.121, -3.147], [-3.777, -9.792, -3.147], [-2.518, 0.0, -3.147], [-3.777, -2.67, -3.147], [-5.036, -7.121, -3.147], [-6.294, -9.792, -3.147], [-5.036, -3.561, -3.147], [-6.294, -6.231, -3.147], [-2.518, -3.561, -3.147], [-3.777, -6.231, -3.147], [-6.294, -8.902, -1.888], [-5.036, -0.89, -1.888], [-1.259, -5.341, -1.888], [-2.518, -8.011, -1.888], [-3.777, -8.902, -1.888], [-2.518, -0.89, -1.888], [-3.777, -5.341, -1.888], [-5.036, -8.011, -1.888], [-3.777, -1.78, -1.888], [-5.036, -4.451, -1.888], [-1.259, -1.78, -1.888], [-2.518, -4.451, -1.888], [-5.036, -7.121, -0.629], [-6.294, -9.792, -0.629], [-5.036, -3.561, -0.629], [-6.294, -6.231, -0.629], [-2.518, -7.121, -0.629], [-3.777, -9.792, -0.629], [-2.518, -3.561, -0.629], [-3.777, -6.231, -0.629], [-2.518, 0.0, -0.629], [-3.777, -2.67, -0.629], [0.0, 0.0, -0.629], [-1.259, -2.67, -0.629], [-3.777, -5.341, 0.629], [-5.036, -8.011, 0.629], [-3.777, -1.78, 0.629], [-5.036, -4.451, 0.629], [-6.294, -5.341, 0.629], [-2.518, -8.011, 0.629], [-1.259, -1.78, 0.629], [-2.518, -4.451, 0.629], [-3.777, -8.902, 0.629], [-2.518, -0.89, 0.629], [-6.294, -8.902, 0.629], [-5.036, -0.89, 0.629], [-2.518, -3.561, 1.888], [-3.777, -6.231, 1.888], [-2.518, 0.0, 1.888], [-3.777, -2.67, 1.888], [-5.036, -3.561, 1.888], [-6.294, -6.231, 1.888], [0.0, 0.0, 1.888], [-1.259, -2.67, 1.888], [-2.518, -7.121, 1.888], [-3.777, -9.792, 1.888], [-5.036, -7.121, 1.888], [-6.294, -9.792, 1.888], [-1.259, -1.78, 3.147], [-2.518, -4.451, 3.147], [-3.777, -8.902, 3.147], [-2.518, -0.89, 3.147], [-3.777, -1.78, 3.147], [-5.036, -4.451, 3.147], [-6.294, -8.902, 3.147], [-5.036, -0.89, 3.147], [-1.259, -5.341, 3.147], [-2.518, -8.011, 3.147], [-3.777, -5.341, 3.147], [-5.036, -8.011, 3.147], [-2.52, -10.684, 4.396], [-5.035, -3.569, 4.399], [-1.252, -2.679, 4.406], [-5.035, -7.127, 4.4], [-3.773, -9.791, 4.406], [-3.772, -6.234, 4.398], [-6.291, -6.233, 4.413], [-3.779, -2.676, 4.406], [-5.03, -10.677, 4.402], [-2.513, -3.555, 4.415], [-6.296, -9.795, 4.407], [-2.513, -7.115, 4.413], [-5.044, -0.893, 5.646], [-5.03, -4.478, 5.645], [-3.771, -5.321, 5.652], [-3.773, -8.883, 5.66], [-1.25, -1.786, 5.668], [-5.031, -8.029, 5.665], [-3.781, -1.782, 5.671], [-6.3, -8.881, 5.687], [-6.291, -5.343, 5.691], [-2.514, -4.448, 5.702], [-2.509, -0.919, 5.694], [-2.522, -8.0, 5.699], [-5.034, -10.584, 6.796], [-2.54, -10.66, 6.867], [-4.994, -7.113, 6.869], [-3.805, -6.234, 6.867], [-5.017, -3.61, 6.873], [-6.3, -9.872, 6.897], [-1.215, -2.721, 6.904], [-3.798, -2.708, 6.913], [-3.799, -9.794, 6.933], [-2.509, -3.471, 6.942], [-6.252, -6.295, 6.962], [-2.557, -7.062, 6.972], [-5.016, -1.509, 8.401], [-4.95, -5.197, 8.486], [-3.862, -8.108, 8.508], [-2.424, -4.466, 8.926], [-6.327, -9.181, 8.998], [-5.852, -6.734, 10.53], [-2.206, -1.642, 10.513], [-4.646, -0.606, 10.774], [-3.35, -6.025, 10.943], [-3.428, -8.896, 11.15], [-4.709, -3.593, 11.062], [-2.05, -4.364, 12.623], [-5.801, -9.773, 12.647], [-3.337, -1.89, 13.046], [-1.987, -7.389, 13.024], [-0.801, -1.172, 13.399], [-4.505, -6.591, 13.443], [-4.477, -3.921, 14.719], [-3.266, -9.213, 14.796], [-1.953, -3.216, 15.09], [-5.762, -8.508, 15.386], [-3.27, -0.8, 15.581], [-1.923, -6.076, 15.599]]}, "structure_relaxed_in_r2scan": {"lattice_angstrom": [[-5.035, 0.0, 0.0], [-2.518, -10.682, 0.0], [-3.092, -1.419, 28.157]], "species": ["Sn", "Sn", "Rh", "Rh", "Sn", "Sn", "Sn", "Sn", "Rh", "Sn", "Rh", "C", "C", "C", "C", "C", "C", "C", "C", "C", "C", "C", "C", "C", "C", "C", "C", "C", "C", "C", "C", "C", "C", "C", "C", "C", "C", "C", "C", "C", "C", "C", "C", "C", "C", "C", "C", "C", "C", "C", "C", "C", "C", "C", "C", "C", "C", "C", "C", "C", "C", "C", "C", "C", "C", "C", "C", "C", "C", "C", "C", "C", "C", "C", "C", "C", "C", "C", "C", "C", "C", "C", "C", "C", "C", "C", "C", "C", "C", "C", "C", "C", "C", "C", "C", "C", "C", "C", "C", "C", "C", "C", "C", "C", "C", "C", "C", "C", "C", "C", "C", "C", "C", "C", "C", "C", "C", "C", "C", "C", "C", "C", "C", "C", "C", "C", "C", "C", "C", "C", "C", "C", "C", "C", "C", "C", "C", "C", "C", "C", "C", "C", "C", "C", "C", "C", "C", "C", "C", "C", "C", "C", "C", "C", "C", "Sn", "Rh", "Rh", "Sn", "Sn", "Sn", "Sn", "Rh", "Rh", "Sn", "Sn", "Sn", "Sn", "Rh", "Rh", "Sn", "Sn", "Sn", "Sn", "Rh", "Rh", "Sn", "Sn"], "cartesian_positions_angstrom": [[-1.252, -5.333, -11.025], [-2.568, -0.192, -11.012], [-2.497, -2.941, -11.028], [-6.638, -8.639, -10.701], [-4.18, -7.745, -10.641], [-5.012, -2.206, -10.589], [-2.559, -10.488, -8.877], [-2.432, -6.859, -8.655], [-5.055, -9.657, -8.5], [-2.573, -2.95, -8.449], [-5.01, -6.135, -8.524], [-5.034, -0.955, -6.97], [-1.294, -1.716, -6.962], [-3.737, -1.712, -6.946], [-2.52, -8.093, -6.899], [-3.819, -8.881, -6.861], [-2.522, -4.504, -6.902], [-6.262, -8.879, -6.852], [-2.512, -0.818, -6.894], [-5.038, -8.045, -6.842], [-6.272, -5.32, -6.857], [-3.803, -5.323, -6.85], [-5.035, -4.551, -6.825], [-2.518, -10.695, -5.699], [-5.032, -3.492, -5.73], [-3.763, -2.647, -5.693], [-1.273, -2.656, -5.704], [-3.78, -9.81, -5.661], [-6.293, -9.808, -5.659], [-2.517, -7.154, -5.656], [-2.521, -3.559, -5.671], [-5.037, -10.659, -5.648], [-6.299, -6.262, -5.659], [-3.77, -6.265, -5.658], [-5.035, -7.101, -5.652], [-5.044, -0.894, -4.42], [-3.778, -1.774, -4.41], [-1.266, -1.782, -4.418], [-5.036, -4.446, -4.423], [-2.519, -0.889, -4.403], [-2.518, -4.444, -4.406], [-6.298, -5.336, -4.409], [-6.299, -8.906, -4.397], [-5.035, -8.022, -4.4], [-2.517, -8.02, -4.392], [-3.771, -8.905, -4.398], [-3.774, -5.336, -4.408], [0.0, 0.0, -3.147], [-1.259, -2.67, -3.147], [-2.518, -7.121, -3.147], [-3.777, -9.792, -3.147], [-2.518, 0.0, -3.147], [-3.777, -2.67, -3.147], [-5.036, -7.121, -3.147], [-6.294, -9.792, -3.147], [-5.036, -3.561, -3.147], [-6.294, -6.231, -3.147], [-2.518, -3.561, -3.147], [-3.777, -6.231, -3.147], [-6.294, -8.902, -1.888], [-5.036, -0.89, -1.888], [-1.259, -5.341, -1.888], [-2.518, -8.011, -1.888], [-3.777, -8.902, -1.888], [-2.518, -0.89, -1.888], [-3.777, -5.341, -1.888], [-5.036, -8.011, -1.888], [-3.777, -1.78, -1.888], [-5.036, -4.451, -1.888], [-1.259, -1.78, -1.888], [-2.518, -4.451, -1.888], [-5.036, -7.121, -0.629], [-6.294, -9.792, -0.629], [-5.036, -3.561, -0.629], [-6.294, -6.231, -0.629], [-2.518, -7.121, -0.629], [-3.777, -9.792, -0.629], [-2.518, -3.561, -0.629], [-3.777, -6.231, -0.629], [-2.518, 0.0, -0.629], [-3.777, -2.67, -0.629], [0.0, 0.0, -0.629], [-1.259, -2.67, -0.629], [-3.777, -5.341, 0.629], [-5.036, -8.011, 0.629], [-3.777, -1.78, 0.629], [-5.036, -4.451, 0.629], [-6.294, -5.341, 0.629], [-2.518, -8.011, 0.629], [-1.259, -1.78, 0.629], [-2.518, -4.451, 0.629], [-3.777, -8.902, 0.629], [-2.518, -0.89, 0.629], [-6.294, -8.902, 0.629], [-5.036, -0.89, 0.629], [-2.518, -3.561, 1.888], [-3.777, -6.231, 1.888], [-2.518, 0.0, 1.888], [-3.777, -2.67, 1.888], [-5.036, -3.561, 1.888], [-6.294, -6.231, 1.888], [0.0, 0.0, 1.888], [-1.259, -2.67, 1.888], [-2.518, -7.121, 1.888], [-3.777, -9.792, 1.888], [-5.036, -7.121, 1.888], [-6.294, -9.792, 1.888], [-1.259, -1.78, 3.147], [-2.518, -4.451, 3.147], [-3.777, -8.902, 3.147], [-2.518, -0.89, 3.147], [-3.777, -1.78, 3.147], [-5.036, -4.451, 3.147], [-6.294, -8.902, 3.147], [-5.036, -0.89, 3.147], [-1.259, -5.341, 3.147], [-2.518, -8.011, 3.147], [-3.777, -5.341, 3.147], [-5.036, -8.011, 3.147], [-2.522, -10.683, 4.393], [-5.041, -3.56, 4.399], [-1.263, -2.672, 4.405], [-5.038, -7.116, 4.403], [-3.775, -9.792, 4.407], [-3.774, -6.226, 4.41], [-6.301, -6.236, 4.416], [-3.779, -2.669, 4.408], [-5.039, -10.669, 4.398], [-2.516, -3.559, 4.417], [-6.304, -9.79, 4.416], [-2.52, -7.114, 4.409], [-5.052, -0.883, 5.64], [-5.037, -4.472, 5.647], [-3.772, -5.304, 5.664], [-3.779, -8.884, 5.657], [-1.249, -1.784, 5.665], [-5.033, -8.032, 5.663], [-3.793, -1.774, 5.669], [-6.296, -8.882, 5.684], [-6.293, -5.347, 5.693], [-2.511, -4.439, 5.703], [-2.514, -0.919, 5.692], [-2.52, -8.003, 5.702], [-5.035, -10.57, 6.773], [-2.544, -10.654, 6.862], [-4.99, -7.114, 6.86], [-3.802, -6.229, 6.859], [-5.029, -3.619, 6.887], [-6.303, -9.885, 6.909], [-1.223, -2.716, 6.903], [-3.801, -2.706, 6.9], [-3.793, -9.782, 6.954], [-2.513, -3.463, 6.948], [-6.244, -6.289, 6.955], [-2.562, -7.064, 6.957], [-5.014, -1.522, 8.392], [-4.977, -5.213, 8.496], [-3.852, -8.082, 8.48], [-2.427, -4.431, 8.914], [-6.344, -9.22, 8.995], [-5.911, -6.774, 10.468], [-2.268, -1.698, 10.476], [-4.708, -0.679, 10.792], [-3.41, -6.026, 10.875], [-3.47, -8.945, 11.079], [-4.752, -3.624, 11.012], [-2.074, -4.404, 12.6], [-5.844, -9.824, 12.593], [-3.408, -1.983, 12.986], [-2.003, -7.419, 12.909], [-0.86, -1.186, 13.356], [-4.532, -6.608, 13.412], [-4.506, -3.94, 14.659], [-3.294, -9.205, 14.678], [-1.976, -3.122, 15.056], [-5.768, -8.476, 15.308], [-3.353, -0.788, 15.521], [-1.971, -6.078, 15.56]]}}], "notes_on_the_results": {"notes": ["the search could add or remove atoms at the chemical potentials given, as if from a reservoir, and the interface energy includes what that gained; had the two crystals been their only source, with pure elements left over, the same cells would give 4.23 J/m², or less if those elements reacted in turn"]}, "run_times": ["structure search with the learned potential PET-MAD, 2 runs (178 to 228 atoms): 1,213 to 1,261 s each on 16 vCPUs (AMD EPYC).", "r²SCAN relaxation in our DFT code, 2 runs (178 to 228 atoms): 420 to 1,287 s each on 16 vCPUs (AMD EPYC, Intel Xeon).", "r²SCAN single point in our DFT code (228 atoms): 551 s on 16 vCPUs (AMD EPYC).", "r²SCAN single point in our DFT code (178 atoms): 138 s on 16 vCPUs (AMD EPYC)."]}